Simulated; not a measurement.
{"formula": "Nb9VO25", "space_group": "I-4", "property": "Pockels effect", "method": {"name": "r²SCAN perturbation theory for χ⁽²⁾, the Raman tensors, the Born charges and the vibrations at Γ, in a clamped cell at 0 K and at low optical frequency", "program": "The DFT code, with our own scripts for combining those by Veithen, Gonze and Ghosez's formula", "known_error": "In our tests of χ⁽²⁾, from which the electrons' part follows, on 17 crystals with gaps over 1.5 eV in r²SCAN, a main entry was typically 15% from the one measured with infrared light and at worst 3 times it, in NaNO₂, and small entries were far rougher."}, "notes": ["The electrons' response keeps r²SCAN's own gap, which is about 2.6 eV on its k-mesh, though a mesh can miss the band edges. The electrons' part of r doesn't rest on the vibrations, and is given for its own best directions.", "The remaining notes are on the crystal's structure and ground state.", "In our tests on thirteen oxides of pentavalent V, the gap in r²SCAN was from 13% narrower than the measured one to 30% wider, and more often wider."], "structure": {"cell": {"a": 15.79, "c": 3.818}, "sites": [["Nb", "2a", 0, 0, 0], ["Nb", "8g", 0.106, 0.2183, 0.0002], ["Nb", "8g", 0.1161, 0.6752, 0.992], ["V", "2c", 0, 0.5, 0.25], ["O", "2b", 0, 0, 0.5], ["O", "8g", 0.012, 0.7204, 0.9924], ["O", "8g", 0.0515, 0.116, 0.0013], ["O", "8g", 0.055, 0.4271, 0.4894], ["O", "8g", 0.112, 0.2513, 0.4979], ["O", "8g", 0.1473, 0.6584, 0.5012], ["O", "8g", 0.1764, 0.783, 0.0076]], "relaxed_in": "r²SCAN", "starting_structure": "a calculated one from the Materials Project"}, "values": {"largest_r_pm_per_V": null, "largest_n3r_pm_per_V": null, "largest_n3r_over_the_permittivity_along_the_field_pm_per_V": null, "largest_electrons_part_pm_per_V": 0.22, "refractive_indices_for_light_polarised": {"across c": 2.312, "along c": 2.282}}, "ground_state": {"method": "r²SCAN", "program": "dft", "energy_above_hull_meV_per_atom": 0, "magnetic_order": "none"}, "notes_on_the_results": {"notes": ["No r is given. A vibration at Γ is imaginary, at 137i cm⁻¹, so in r²SCAN the crystal would distort, unless zero-point motion or heat holds it. The ions' response is given only at a minimum. That vibration's kinetic energy is 80% Nb and 20% O. Moving the atoms along the vibration at 137i cm⁻¹ would lower the space group to C2."]}, "run_times": {"this_property": ["r²SCAN DFPT Raman tensors and χ⁽²⁾ with their ground state (35 atoms, 24 k-points, 81-point k-mesh for the density and further k-points of its own for the field's response): 5.0 min on 16 vCPUs (AMD EPYC).", "r²SCAN DFPT Γ-point phonons, permittivity and Born charges with their ground state (35 atoms, 40 k-points, further k-points of its own for the field's response): 2.5 min on 16 vCPUs (AMD EPYC).", "Together these used 2.0 vCPU-hours."]}}